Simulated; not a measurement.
{"formula": "CdSO4·H2O", "space_group": "P2_1/c", "property": "point defect", "of": {"defect": "Cl on O's site", "site": ["O", "4e", 0.2771, 0.098, 0.235]}, "method": {"name": "r²SCAN supercell at one k-point, searched from several starting structures in PBEsol, relaxed in VASP, given its energies by single points in our DFT code, corrected for its size, and set against HSE06's band edges", "program": "VASP 6.6.1 for the supercells' structures, with our DFT code for their energies, our DFT code for the band edges and the permittivity, and pydefect 0.10.1 for the correction", "known_error": "Twenty donors' levels were 0.15 eV from measured ones on average, but the seven deeper than 0.1 eV were 0.4 off and the worst 1.4; formation energies were 0.5 eV off for Schottky and Frenkel pairs, nearly all in halides, and a like calculation of neutral oxygen vacancies was 0.8 eV off. All those tests but the oxygen vacancies' had VASP's energies for the supercells, and not our DFT code's. The cells weren't relaxed again in our DFT code, which would usually change the energies only slightly."}, "notes": ["The remaining notes are on the crystal's structure and ground state.", "The gap in r²SCAN is typically 20 to 30% too narrow, by our tests."], "caution": "Some of these results are doubtful; see the notes after them.", "structure": {"cell": {"a": 7.646, "b": 7.438, "c": 8.168, "beta": 122.5}, "sites": [["Cd", "4e", 0.2162, 0.2389, 0.4547], ["H", "4e", 0.2071, 0.5199, 0.6908], ["H", "4e", 0.4267, 0.0696, 0.3003], ["S", "4e", 0.2562, 0.6185, 0.2425], ["O", "4e", 0.1135, 0.7356, 0.6148], ["O", "4e", 0.1328, -0.0001, 0.7885], ["O", "4e", 0.2771, 0.098, 0.235], ["O", "4e", 0.3302, 0.5142, 0.1349], ["O", "4e", 0.4351, 0.6979, 0.4161]], "relaxed_in": "r²SCAN", "starting_structure": "a calculated one from the Materials Project"}, "values": {"host_band_gap_eV": 5.62, "stable_charges": [1, -1], "transition_levels": [{"charges": "+1/-1", "above_valence_band_eV": 3.76, "below_conduction_band_eV": 1.86}], "formation_energy_with_fermi_level_at_valence_band_top_eV": {"+1": -1.36, "-1": 6.16}, "formation_energy_with_fermi_level_in_mid_gap_eV": 1.45, "growth_for_these_energies": {"favours_the_defect": "most", "chemical_potentials_from_elements_at_0_K_eV": {"Cl": -1.2, "O": -1.87}, "in_equilibrium_with": ["Cl₂ gas at 1000 K and 1 bar", "H₂ gas at 1000 K and 1 bar", "solid CdSO₄ from the Materials Project"]}}, "ground_state": {"method": "r²SCAN", "program": "our DFT code", "energy_above_hull_meV_per_atom": 0, "magnetic_order": "none"}, "notes_on_the_results": {"notes": ["Charges from +1 to −1 were calculated, in a supercell of 108 atoms whose images lie 10.6 Å apart. There, at one mean-value k-point, away from Γ, VASP relaxed 13 defect structures with PBEsol, and then, with r²SCAN, the best at each charge that the defect held. A relaxation stops, often at its first step in the second functional, once it is predicted to gain under 4 meV more in the first or 8 meV in the second, and that gain is counted. One that runs out of steps may have up to 50 meV left. The size correction (after Kumagai and Oba) uses a static permittivity of 6.5 to 7.8 by axis. Of three sites it is on the one that is lowest at a charge of +1, by 0.60 and 0.68 eV in PBEsol. Its other charges were started only there, and on another site its levels may differ. Of the five sites that O has, only three were calculated.", "Aligned by the mean electrostatic potential, HSE06's valence-band top lies 0.81 eV below r²SCAN's, and its conduction-band bottom 0.42 eV above r²SCAN's, whose gap is 4.39 eV with the supercell's settings. Unless it is said below, a deep level stays put while those edges move, so its depth changes by that edge's shift.", "The formation energies and levels are from single points in our DFT code with r²SCAN, at the same k-point, on the structures that VASP relaxed: the perfect cell's and the defect's at charges of +1, 0 and −1, and also as the trapped electron distorts it. The elements' energies are our DFT code's too, as the chemical potentials are. The structures, the spins and the orbitals that decide which states count are VASP's. So are r²SCAN's own gap and band edges above.", "The level (+1/−1) takes more than one electron at once (negative U), and there the charge 0 lies 1.12 eV higher with its electron self-trapped (and its self-interaction taken out).", "At a charge of +1, it has 2 H at 1.84 Å and 2 Cd at 2.58 to 2.61 Å, where O had 2 H at 0.99 Å and 2 Cd at 2.33 to 2.41 Å, and 2 H atoms have moved 0.7 to 0.9 Å away from the defect's site. At a charge of −1, it has 2 H at 2.39 to 2.89 Å and 2 Cd at 2.40 to 2.47 Å, where O had 2 H at 0.99 Å and 2 Cd at 2.33 to 2.41 Å, and lies 0.3 Å off the site, and one H atom has moved 2.4 Å away from the defect's site.", "At a charge of −1 the extra electrons spread widely from each of the search's usual starting structures that settled in PBEsol, whose conduction band lies too low. So four distorted starting structures were relaxed again at a k-point where that band lies 0.55 eV higher. The lowest structure that kept those electrons localised was relaxed in r²SCAN at the usual k-point, and kept them there too.", "These further numbers aren't settled. The distortion that traps the electron costs 1.55 eV, so that its light would peak at 3.33 eV.", "With the Fermi level at the valence-band top, the formation energy is 3.52 eV at a charge of 0. By these runs that charge is never stable.", "Cl₂, H₂ and O₂ are taken as no richer than at 1000 K and 1 bar, and all else is at 0 K. With the Fermi level less than 1.36 eV above the valence-band top its energy is below zero, so it would form until it had pushed the Fermi level back. The supercell's shape and volume were held, and the strain around this Cl reaches its images, so the formation energies may be too high or too low.", "Only the nearest neighbours are listed, so longer bonds may be left out. HSE06 often makes so wide a gap too narrow, by a few tenths of an eV or, in the widest, by over 2 eV, so levels may lie further from one edge or both than is given, and one just inside the true gap may be missed. The edges' error also passes into the formation energies of charged states, and of those with a shallow or localised carrier."]}, "run_times": {"this_property": ["Our DFT code, r²SCAN single point (36 atoms, 3×3×3 k-mesh): 8 s on 4 vCPUs (AMD EPYC).", "Our DFT code, HSE06 single point (36 atoms, 20 k-points): 95 s on 16 vCPUs (AMD EPYC).", "Our DFT code, r²SCAN single point with band energies (36 atoms, 48 k-points, bands at 4 k-points): 8 s on 16 vCPUs (AMD EPYC).", "Our DFT code, r²SCAN DFPT Γ-point phonons, permittivity and Born charges with their ground state (36 atoms, 3×3×3 k-mesh, further k-points of its own for the field's response): 82 s on 16 vCPUs (AMD EPYC).", "pydefect, finite-size charge corrections, 20 runs: 2 to 6 s each on 4 vCPUs, summing to 52 s.", "Our DFT code, r²SCAN single point, 5 runs (108 atoms, 1 k-point): from 20 s to 58 s (spin-polarised) on 4 vCPUs (Intel Xeon), summing to 2.8 min.", "Our DFT code, r²SCAN single point with band energies (36 atoms, 48 k-points, bands at 13 k-points): 33 s on 4 vCPUs (Intel Xeon).", "Its runs, timed or not, include those on the perfect crystal, and any on an element, but not those behind its hull of competing phases."]}}